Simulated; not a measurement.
{"step": "MoCp(CO)2(NO)* → Mo(CO)2(NO)* + (Cp)*", "covered_by": "CO*, 16 in the cell, or 9.1 a nm²", "abbreviations": {"Cp": "cyclopentadienyl, C5H5"}, "face": "Mo(110)", "about": "Part of a network of reactions for the thermal atomic layer deposition of Mo on itself. The slab was cut from the crystal at rev-vdW-DF2's lattice (a = 3.149 Å), and is 6.7 Å thick, with its lowest 50% of atoms held. In rev-vdW-DF2's tests of this slab with Cl, CO and an adatom, a finer k-mesh than the energies' moved an energy of adsorption by up to 0.03 eV (1.5%), a wider cell (where the site was the same) by 0.02 eV (0.8%), and more held layers by 0.02 eV (0.9%), where the percentages are of those energies' mean size. ", "method": "Plane-wave PAW DFT in our DFT code. rev-vdW-DF2 made the structures and vibrations, from starts that learned potentials proposed, and r²SCAN+rVV10, optB88-vdW and RPBE are single points on those structures. optB88-vdW is close kin to rev-vdW-DF2, so their agreement shows little. RPBE has no dispersion, so it binds large fragments too weakly, to the slab and to each other. A star marks what is adsorbed. Energies are electronic, with no zero-point energy unless they say so. PET-MAD ran with D3 dispersion. The slab is Mo100, with its lowest 50 atoms held, in a cell of 1.75 nm² by 25 Å, with a dipole correction. Its k-mesh is 2×2 shifted for structures and 3×3 for energies, which are extrapolated from a Gaussian smearing of 0.2 eV. Each energy had a search for lower electronic states. rev-vdW-DF2's also tested for a magnet, and the other methods have spin only where it found one. In a bond or a structure the slab's atoms are marked (s) and the layer's (l), and z is from the slab's highest atom under the layer alone. Atoms count as bonded within 1.22 times the sum of their covalent radii plus 0.1 Å, and hollows of different stacking aren't told apart. Wavenumbers are with the slab held still, so by the reduced mass the stretch of a bond to one of its atoms is too low, by up to about half where that atom is much the lighter. The layer is held still too, so the stretch of a heavy atom's bond to one of its light atoms can be several times too low. The layer's copies are spectators, and whatever the equation names is added to them. Every structure has that same count, which stay whole on the slab but are arranged anew, and its energy is taken against the layer alone, as its own search arranged it, which needn't be the lowest way. What is added can squeeze the spectators into the rest of a small cell, which can cost more than on a wide face at this coverage. Only a metal atom that is added, bare or in a complex, may bond to spectators, and not if one of its ligands is their like. Any other bond to one counts as another species, and so as another step. Whether such a layer would form, or last at a process's temperature, isn't tested here. Each reactant and product is at its lowest found, in a cell of its own with the whole layer. But MoCp(CO)2(NO)* was sought by landing the free molecule, so a lower form may lie behind a barrier. A path may pass through such a form, and the values still count from the given one.", "the_layer_alone_in_rev-vdW-DF2": {"copies_by_their_bonds": {"C to 1 Mo": 5, "C to 3 Mo": 4, "C to 2 Mo": 3, "C to 2 Mo; O to 1 Mo": 2, "C to 3 Mo; O to 1 Mo": 1, "C to 4 Mo; O to 2 Mo": 1}}, "search": "The learned potential PET-MAD began 64 scans, tried tops in 96 further arrangements of the spectators, and refined the lowest. DFT tried 1 of its lowest paths, and a lower one may exist. Moves between sites, of the spectators too, are taken to be faster than the step.", "known_errors": ["Against 15 barriers of small molecules on Ru, Rh, Ir and NiAl, derived from measurements (three are those of functionals that match molecular beams, one of them RPBE), the mean absolute error was 0.41 eV (46% of the mean size) in rev-vdW-DF2, 0.50 (55%) in r²SCAN+rVV10, 0.35 (39%) in optB88-vdW and 0.16 (18%) in RPBE. On average rev-vdW-DF2 put the 7 from the gas 0.56 eV (77%) too low, the 5 splittings on the surface 0.29 eV (31%) too low and the 3 recombinations 0.28 eV (22%) too high. In rev-vdW-DF2, 29 differences between them of over 0.2 eV (0.87 on average) were 58% off, and 86% had the right sign. So rev-vdW-DF2 missed our pass mark (0.2 eV and 25%, with differences under 50% off and 85% right in sign). RPBE met it. Trends between faces are barely tested. No measured case had a halogen, a precursor or a large ligand, or was on Mo or a silicide.", "In all 26 whole reactions that were checked against tabulated enthalpies (of metal halides, carbonyls and RuO₄), all four methods put the way from the gaseous precursor to the film too far uphill, by a mean 1.6 to 1.9 eV a molecule (47% to 57% of the mean size). Their spread doesn't show this error, and how it's shared among the steps is unknown.", "That check is of clean faces. Among spectators only two values were checked, water's binding among O on Ru and CO's barrier to burning among O on Rh (with 0.44 of a layer, against the measured 0.5), and the mean absolute error was 0.18 eV (20% of the mean size) in rev-vdW-DF2, 0.33 (37%) in r²SCAN+rVV10, 0.18 (21%) in optB88-vdW and 0.27 (30%) in RPBE. These are too few for a pass.", "A lower arrangement may exist. A fragment that is no step's reactant has seldom had such a start.", "Of 161 random states and tops on covered faces, a search twice as long from another seed found one lower by over 0.1 eV for 29 (18%), by 1.12 eV at most, and only a higher one for 25. It found one for 1 of the 2 that had none.", "In 14 random cases with no spin in the narrower cells, VASP's r²SCAN+rVV10 gave the saddles' heights over their two ends within 0.008 eV of this program's on average (1.0% of their mean size), and 0.04 eV at worst."], "outcome": "On the lowest proposed path DFT couldn't converge this step's saddle, so the barrier is only an estimate, which may be too high or too low. The top is no stationary point: DFT relaxed it with its reacting coordinates held where PET-MAD's path was highest, and with springs on any other bond within the adsorbate that was about to part. Its distances from the slab were held too, as a first relaxation slid away from that point or was otherwise unsound. ", "in_rev-vdW-DF2": {"apart": {"MoCp(CO)2(NO)*": "Mo to 3 Mo; C to 3 Mo (×2); O to 1 Mo; O to 2 Mo (×2); N to 3 Mo"}, "at_the_top": {"bonds_to_the_slab_Å": {"Mo1–Mo(s)": [2.74, 2.88, 2.91], "C12–Mo(s)": [2.18, 2.26, 2.35], "O13–Mo(s)": [2.11], "C14–Mo(s)": [2.25, 2.25, 2.25], "O15–Mo(s)": [2.13, 2.29], "N16–Mo(s)": [2.09, 2.15, 2.31], "O17–Mo(s)": [2.09, 2.18]}, "own_bonds_Å": {"C2–C4": 1.46, "C4–C6": 1.38, "C6–C8": 1.47, "C2–C10": 1.4, "C8–C10": 1.4, "Mo1–C12": 1.98, "C12–O13": 1.28, "Mo1–C14": 1.98, "C14–O15": 1.34, "Mo1–N16": 1.92, "N16–O17": 1.62}, "bader_charge_e": -2.54, "bader_charges_e": {"Mo1": 1.29, "C2": -0.02, "C4": -0.08, "C6": -0.07, "C8": -0.02, "C10": -0.02, "C12": -0.04, "O13": -1.04, "C14": -0.23, "O15": -1.04, "N16": -0.89, "O17": -0.7}, "work_function_eV": {"the_layer_alone": 6.41, "with_it": 5.85}, "moment_of_the_cell_μB": 1.0, "wavenumbers_cm-1": "557i 78i 47i 21 26 64 69 124 143 150 220 242 245 255 282 313 345 367 382 405 420 424 467 479 517 583 622 669 675 716 807 814 871 882 916 960 1011 1046 1104 1113 1196 1259 1314 1353 1370 1481 3125 3131 3140 3146 3156", "to_the_nearest_spectators_Å": ["O15–C(l) 2.71", "O13–C(l) 2.74", "O13–C(l) 2.75"]}}, "notes": ["On the clean face, the reactants are still whole on both sides of the saddle, so it only changes how they're bound."], "doubts": ["The barrier to getting through the layer from the gas has no estimate here, and may be what limits this step.", "Some of these results are doubtful; see the notes after them."], "notes_on_the_results": {"doubts": ["In rev-vdW-DF2 1 of 4 starts of MoCp(CO)2(NO)* didn't stay as they were. The lowest of those became MoCpN(CO)2* + O*, 2.88 eV below the given state, which may be short-lived.", "In rev-vdW-DF2 2 of 4 starts of MoCp(CO)2(NO)* on the clean face didn't stay as they were. The lowest of those became MoCpN(CO)2* + O*, 3.82 eV below the given state, which may be short-lived.", "On PET-MAD 39 of 112 starts of MoCp(CO)2(NO)* on the clean face broke up, so it may split as it lands. Its state is only the lowest that stayed whole."]}, "run_times": ["a search for a fragment's layers with the learned potential PET-MAD (166 atoms): 9,360 s on 16 vCPUs (AMD EPYC).", "anneals by molecular dynamics, and relaxations with a learned potential, and not DFT (132 atoms): 78 s on one shared H100.", "relaxations with a learned potential, and not DFT (132 atoms): 2 s on one shared H100.", "rev-vdW-DF2 relaxation of a slab in our DFT code, 4 runs (132 atoms): 332 to 587 s each on 16 vCPUs (AMD EPYC, Intel Xeon).", "rev-vdW-DF2 single point on a slab in our DFT code, with a search for lower electronic states, 3 runs (132 atoms): 94 to 720 s each on 16 vCPUs (AMD EPYC).", "a search for a fragment's poses with the learned potential PET-MAD (117 atoms): 1,291 s on 16 vCPUs (AMD EPYC).", "a search for a step's saddles with the learned potential PET-MAD, 2 runs (117 to 149 atoms): 3,010 to 4,641 s each on 16 vCPUs (AMD EPYC).", "a search for a fragment's poses among spectators with the learned potential PET-MAD (149 atoms): 2,604 s on 16 vCPUs (Intel Xeon).", "rev-vdW-DF2 search for a saddle and its ends in our DFT code, with the learned potential PET-MAD choosing the steps (149 atoms): 7,200 s on 16 vCPUs (AMD EPYC).", "r²SCAN+rVV10 single point on a slab in our DFT code, with a search for lower electronic states (132 atoms): 402 s on 16 vCPUs (AMD EPYC).", "optB88-vdW single point on a slab in our DFT code, with a search for lower electronic states (132 atoms): 175 s on 16 vCPUs (Intel Xeon).", "RPBE single point on a slab in our DFT code, with a search for lower electronic states (132 atoms): 113 s on 16 vCPUs (AMD EPYC).", "rev-vdW-DF2 relaxation of a held top in our DFT code, with the learned potential PET-MAD choosing the steps (149 atoms): 1,452 s on 16 vCPUs (Intel Xeon).", "rev-vdW-DF2 single point on a slab in our DFT code, with a search for lower electronic states (149 atoms): 339 s on 32 vCPUs (AMD EPYC).", "r²SCAN+rVV10 single point on a slab in our DFT code, with a search for lower electronic states (149 atoms): 593 s on 32 vCPUs (Intel Xeon).", "optB88-vdW single point on a slab in our DFT code, with a search for lower electronic states (149 atoms): 467 s on 32 vCPUs (Intel Xeon).", "RPBE single point on a slab in our DFT code, with a search for lower electronic states (149 atoms): 234 s on 32 vCPUs (AMD EPYC).", "rev-vdW-DF2 force constants of an adsorbate by finite differences in our DFT code, 3 runs (149 atoms): 2,902 to 4,543 s each on 16 vCPUs (AMD EPYC, Intel Xeon)."]}